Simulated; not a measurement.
{"formula": "C40H26K2O8", "space_group": "C2/c", "property": "Bader charges", "method": {"name": "r²SCAN+rVV10, with Bader's analysis of the density", "program": "our DFT code", "known_error": "In our tests on over 100 crystals, our DFT code's and VASP's mean charges of an element differed by 0.01 e in the median, and by about 0.3 e at most, in perchlorates, where our DFT code's match a calculation with all the electrons."}, "notes": ["Sites are numbered by element in the order of the structure's list, and are given only where an element's atoms differ by 0.05 e or more.", "A Bader charge is not an oxidation state: in a salt it's usually smaller, and in an alloy it also counts how the atoms share the space.", "Our own script averages the atoms' charges, and gives any maximum of the density on a bond between two like atoms of a non-metal or metalloid to those atoms.", "The remaining notes are on the crystal's structure and ground state.", "The gap in r²SCAN+rVV10 is typically 20 to 30% too narrow, by our tests."], "values": {"mean_charges_e": {"K": 0.9, "H": 0.11, "C": 0.14, "O": -1.27}, "charges_of_unlike_sites_e": {"H1": 0.65, "H2": 0.07, "H3": 0.09, "H4": 0.06, "H5": 0.05, "H6": 0.05, "H7": 0.06, "C1": 1.69, "C2": -0.02, "C3": -0.03, "C4": -0.03, "C5": -0.04, "C6": -0.05, "C7": -0.03, "C8": -0.02, "C9": -0.04, "C10": -0.04}, "mean_basin_volumes_Å3": {"K": 20.0, "H": 5.2, "C": 9.8, "O": 17.1}}, "structure": {"cell": {"a": 34.844, "b": 6.861, "c": 5.947, "beta": 97.21}, "sites": [["K", "4e", 0, 0.2045, 0.25], ["H", "4e", 0, 0.6471, 0.25], ["H", "8f", 0.0801, 0.3902, 0.406], ["H", "8f", 0.1185, 0.0981, 0.0291], ["H", "8f", 0.1456, 0.394, 0.3087], ["H", "8f", 0.1852, 0.108, 0.94], ["H", "8f", 0.1976, 0.382, 0.2271], ["H", "8f", 0.2378, 0.1156, 0.8681], ["C", "8f", 0.0546, 0.2363, 0.7836], ["C", "8f", 0.0948, 0.2424, 0.724], ["C", "8f", 0.1031, 0.327, 0.5225], ["C", "8f", 0.1249, 0.1634, 0.8721], ["C", "8f", 0.1406, 0.3292, 0.4684], ["C", "8f", 0.1625, 0.1696, 0.82], ["C", "8f", 0.1714, 0.2503, 0.6157], ["C", "8f", 0.2113, 0.2498, 0.5572], ["C", "8f", 0.2202, 0.3234, 0.3499], ["C", "8f", 0.2424, 0.1758, 0.7053], ["O", "8f", 0.0308, 0.3613, 0.6767], ["O", "8f", 0.0453, 0.1203, 0.9269]], "relaxed_in": "r²SCAN+rVV10", "starting_structure": "a measured one from the Crystallography Open Database"}, "ground_state": {"method": "r²SCAN+rVV10", "program": "our DFT code", "energy_above_hull_meV_per_atom": 146, "magnetic_order": "none"}, "run_times": {"this_property": ["Our DFT code, r²SCAN+rVV10 single point with Bader charges (76 atoms, 60 k-points): 36 s on 16 vCPUs (AMD EPYC)."]}}